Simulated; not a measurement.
{"formula": "Na5V3Cl12", "space_group": "P-62m", "property": "plasma frequency and Fermi velocity", "method": {"name": "r²SCAN+U (U = 1 eV on V)", "program": "The DFT code and BoltzTraP2 26.3.1", "known_error": "In our tests on 28 metals, its plasma frequencies missed the measured ones by 13% in the median and were mostly too high, most of all in the magnets Fe and FeSn, at 1.7 and 2.6 times the measured."}, "notes": ["BoltzTraP2 interpolated the bands from 130 irreducible k-points. The sums over the Fermi surface are at 300 K, without spin–orbit coupling. The plasma frequency is Drude's, unscreened. All electrons are taken to have one mean free path λ, which isn't calculated. Correlations that make electrons heavier are left out.", "These figures depend on the U, and this method can leave a real Mott insulator metallic.", "These are the figures of the magnetic order that is given, and can change much with that order.", "The remaining notes are on the crystal's structure and ground state.", "r²SCAN+U can choose the wrong magnetic order, or give one to a crystal that really has none."], "caution": "Some of these results are doubtful; see the notes after them.", "values": {"plasma_frequency_eV": 0.53, "rms_fermi_velocity_1e5_m_per_s": 0.84, "resistivity_times_mean_free_path_1e-16_ohm_m2": 154, "lowest_plasma_frequency_eV": 0.14, "highest_plasma_frequency_eV": 0.89, "resistivity_times_mean_free_path_along_best_axis_1e-16_ohm_m2": 54.1, "resistivity_times_mean_free_path_along_worst_axis_1e-16_ohm_m2": null, "spin_polarisation_of_current_percent": 100}, "structure": {"cell": {"a": 11.654, "c": 3.726}, "sites": [["Na", "2c", "1/3", "2/3", 0], ["Na", "3f", 0.2924, 0, 0], ["V", "3g", 0.677, 0, 0.5], ["Cl", "3f", 0.5389, 0, 0], ["Cl", "3f", 0.8196, 0, 0], ["Cl", "6k", 0.2013, 0.4441, 0.5]], "relaxed_in": "r²SCAN+U (U = 1 eV on V)", "starting_structure": "a guess, made by putting other elements into another crystal's structure, and relaxing or resizing it with learned potentials"}, "ground_state": {"method": "r²SCAN+U", "program": "dft", "energy_above_hull_meV_per_atom": 4, "magnetic_order": "ferromagnetic", "kind_of_order_is_decided_in_this_method": false}, "notes_on_the_results": {"notes": ["The plasma frequency is 0.14 eV in the ab plane and 0.89 along c, with a root mean square of 0.53.", "The resistivity times λ is 2000 × 10⁻¹⁶ Ω m² in the ab plane and 54.1 along c, with a harmonic mean of 154. A product of over 999 isn't given as a value, since it is only rough, and the k-mesh's noise can make it far too low.", "The mean plasma frequency is 0.53 eV for the majority spin and 0.00 eV for the minority spin, which add in squares. In these sums the two spins have 0.33 and 0.00 states per eV and atom. With one relaxation time, the current's spin polarisation is 100%, in favour of the majority spin.", "A plasma frequency under 0.2 eV may be mostly the k-mesh's noise.", "The remaining notes are on the crystal's structure and ground state.", "The magnetic order is undecided, since the lowest states are too close to rank with confidence.", "The crystal comes out as a metal with its U, which suits insulators: a U favours moments, and an order of charges or orbitals that would open a gap can be missed."]}, "run_times": {"this_property": ["r²SCAN+U single point with band energies, 5 runs (20 atoms, 468 k-points, spin-polarised): from 27 s (bands at 28 k-points) to 4.3 min (bands at 320 k-points) on 16 vCPUs, summing to 8.8 min.", "BoltzTraP2, band interpolation and Boltzmann transport, 3 runs (20 atoms, 5 bands): from 3 s (28 irreducible k-points) to 4 s (70 irreducible k-points) on 4 vCPUs (AMD EPYC), summing to 10 s.", "Together these used 2.4 vCPU-hours."]}}